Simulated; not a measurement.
{"formula": "Cr2FeIr8", "space_group": "C2/m", "property": "orbital make-up of the electronic states", "method": {"name": "r²SCAN, with Löwdin's projections of the states", "program": "our DFT code", "known_error": "In our tests on 61 crystals, our DFT code and VASP agreed within 0.05 eV on a centre and 1 point on a share nine times in ten, but another choice of orbitals often changes a share by 10 to 60% of itself, and typically moves a centre by 0.1 eV, or by 0.3 for an early metal's d and 0.7 for a metal's p."}, "notes": ["Our DFT code projects the states on free atoms' orbitals, made orthogonal by Löwdin's method, and our own script averages over energy, so counts and shares are approximate.", "A shell's centre is the mean energy of the middle 80% of its filled states, over all its element's atoms, and its marks are the means around their 10% and 90% points. Its count includes its share of the bonds, so a formally empty shell has one too.", "Energies are from the Fermi level, and states are counted down to −12 eV, or −17 for Cr 3d. A shell may have gaps between its marks, so its centre is a mean and needn't be a level. Weight in a distant band can pull a mark far out, and the centre too.", "Densities of states are of both spins, and are converged to about 5%, except beside narrow peaks and in dips. Those at the Fermi level are averaged over about 0.1 eV, so beside a steep edge they take in its tail.", "The rest of the states lies in shells that aren't named, such as most elements' outer s, or in no orbital, as between the atoms. Most metals' empty p shells aren't projected on, so their neighbours' counts and shares take in part of that weight.", "These states are calculated without spin–orbit coupling, which would split Ir 5d.", "The remaining notes are on the crystal's structure and ground state.", "r²SCAN puts the magnetic metals Cr, Fe and Co too low in energy beside many of their compounds, so one that has been made can seem unstable, most of all where that element is among its competing phases.", "r²SCAN can give a metal moments that are too large, or that the real one lacks, and can choose the wrong order."], "structure": {"cell": {"a": 13.693, "b": 3.815, "c": 6.02, "beta": 105.36}, "sites": [["Cr", "4i", 0.27, 0, 0.3584], ["Fe", "2a", 0, 0, 0], ["Ir", "4i", 0.0944, 0, 0.4542], ["Ir", "4i", 0.1814, 0, 0.9073], ["Ir", "4i", 0.3619, 0, 0.8145], ["Ir", "4i", 0.4543, 0, 0.273]], "relaxed_in": "r²SCAN", "starting_structure": "a calculated one from the Alexandria database"}, "values": {"filled_shells": {"Cr 3d": {"electrons_per_atom": 5.0, "centre_eV": -2.35, "lower_mark_eV": -5.5, "upper_mark_eV": -0.5}, "Fe 3d": {"electrons_per_atom": 6.5, "centre_eV": -3.58, "lower_mark_eV": -5.9, "upper_mark_eV": -1.0}, "Ir 5d": {"electrons_per_atom": 7.9, "centre_eV": -3.7, "lower_mark_eV": -6.4, "upper_mark_eV": -0.9}}, "states_at_the_fermi_level_per_eV_per_atom": 0.76, "mean_states_per_eV_per_atom_in_ranges_from_the_fermi_level": {"−1.5 to 0 eV": 1.03, "−0.3 to 0 eV": 0.8, "0 to 0.3 eV": 0.69, "0 to 1.5 eV": 0.93}, "shares_at_the_fermi_level_percent": {"Ir 5d": 67, "Cr 3d": 18, "Fe 3d": 8, "the rest": 7}, "states_at_the_fermi_level_per_eV_per_atom_of_its_element": {"Cr 3d": 0.76, "Fe 3d": 0.65, "Ir 5d": 0.7}}, "ground_state": {"method": "r²SCAN", "program": "our DFT code", "energy_above_hull_meV_per_atom": 64, "magnetic_order": "antiferromagnetic"}, "notes_on_the_results": {"notes": ["Within 1.5 eV of the Fermi level the density of states, per eV and atom and averaged over about 0.1 eV, is highest (1.31) at +1.20 eV. Within 1.5 eV of the Fermi level it is lowest (0.66) at +0.15 eV."]}, "run_times": {"this_property": ["Our DFT code, r²SCAN single point with density of states (22 atoms, 162 k-points, 935-point k-mesh for the density of states, spin-polarised): 6.2 min on 16 vCPUs (Intel Xeon)."]}}